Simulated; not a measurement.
{"reaction": "TaCl(NMe2)4 → TaCl(NMe2)3 + NMe2", "what": "Loss of NMe2 from chlorotetrakis(dimethylamido)tantalum as a radical, in the gas", "ligands": {"NMe2": "dimethylamido"}, "about": "Each species is calculated as one uncharged molecule in vacuum, in its lowest form found, whatever its form in a real solid, liquid or vapour. Molecules are chosen to fill series, and some have never been made.", "series": ["Loss of X from TaClX4 as a radical, in the gas", "Loss of NMe2 from Ta(NMe2)ₙCl₅₋ₙ as a radical, in the gas"], "method": {"program": "The DFT code, in Gaussian basis sets, with all electrons and scalar relativity (X2C).", "structures": "Shapes, conformers and spins were searched with the learned potential OrbMol-v2. The lowest few of each spin were then relaxed in PBE0-D3(BJ), which also gave the harmonic vibrations. That used x2c-TZVPPall on C and H, and the energies' basis on other atoms.", "energies": "Single points on those structures, each with a search for lower electronic states, in x2c-TZVPPall (quadruple zeta from K on) with added diffuse functions, and with no counterpoise correction. Open shells are unrestricted, and so is a singlet where that lowers it. Each species has the spin that is lowest in ωB97M-V, which is the main method. ωB97M(2) is a double hybrid. Its second-order term can fail badly for a partly filled d shell, above all in the first row.", "CCSD(T)": "On restricted Hartree–Fock orbitals, in x2c-TZVPPall, plus MP2's change on going to x2c-QZVPPall with added diffuse functions. Hf to Hg instead have cc-pwCVTZ-PP and cc-pwCVQZ-PP, with core potentials. The valence is correlated, with any shells just under it, and the rest is frozen. It isn't extrapolated to a complete basis.", "thermal_terms": "An ideal gas at 1 bar, of rigid rotors with PBE0-D3(BJ)'s unscaled harmonic vibrations. The entropy of modes under about 100 cm⁻¹ is damped by Grimme's formula. Only one conformer counts, so entropies and free energies of floppy molecules are rough. All the methods share these terms, and the spin–orbit shift.", "charges_and_bond_orders": "Intrinsic charges and spin populations come from the DFT code's own form of intrinsic atomic orbitals, and bond orders are Wiberg–Mayer indices in similar orbitals.", "spin_orbit_coupling": "Its shift is that of self-consistent two-component PBE0, in a triple-zeta basis with spin–orbit core potentials on heavy atoms. A light degenerate radical has its first-order lowering instead, and a free F, Cl or Br atom has its hydride's shift plus that lowering (an atom's from the DFT code's built-in PBE atom)."}, "check_against_measurements": "This reaction counts as unchecked, as the check had too few cases like it. On 30 measured transition metals' bond enthalpies (nearly all to F, Cl or methyl, and none of them to Zr or Hf), ωB97M-V is off by a mean of 18 kJ/mol (4.8%), and passes the marks that were set beforehand.", "check_of_the_search": "Of 139 random reactions that were searched again, with 2.5 times the effort and other random starts, 0 of 263 species and 2 of 32 saddles came out over 4 kJ/mol lower. The largest fall in a barrier was 41 kJ/mol (13%). The reaction enthalpies moved by a mean of 0.1 kJ/mol (0.04%). That leaves out 1 whose repeat hadn't ended.", "products_less_reactants": {"enthalpy_at_298_K_kJ_per_mol": {"ωB97M-V": 288.4, "PBE0-D3(BJ)": 279.0, "r²SCAN-D4": 279.6, "ωB97M(2)": 307.7, "CCSD(T)": 307.0}, "agreement": "The 5 values agree on its sign. They span 29 kJ/mol, or 10% of ωB97M-V's.", "its_parts_kJ_per_mol": {"ωB97M-V electronic energy": 301.9, "spin–orbit shift": -0.4, "PBE0-D3(BJ) zero-point energy": -15.6, "heating to 298 K": 2.5}, "PBE0-D3(BJ)_entropy_at_298_K_J_per_mol_K": 202, "ωB97M-V_Gibbs_energy_at_1_bar_kJ_per_mol": {"298 K": 228, "500 K": 188, "700 K": 148}, "D3(BJ)_dispersion's_part_of_PBE0's_value_kJ_per_mol": 30.2}, "the_broken_bond_in_PBE0-D3(BJ)": {"ligand": "NMe2", "distances_Å": {"Ta–N": 2.019}, "bond_order": 0.92, "relaxed_force_constant_N_per_m": 293, "ligand's_intrinsic_charge_e": -0.29, "ligand's_Bader_charge_e": -0.51, "electronic_energy_to_part_the_unrelaxed_fragments_kJ_per_mol": 417, "their_relaxation_afterwards_kJ_per_mol": {"the rest": -124, "the ligand": -1}}, "ceilings_on_the_rate": {"method": "A rough ceiling, as no path was searched: the equilibrium constant, times the rate at which the two products would rejoin if every collision of hard spheres 5 Å across did so, and at most kT/h. A barrier to rejoining, a change of spin or the need to line up makes the real rate lower, perhaps by powers of ten. It's the forward rate alone, in the high-pressure limit, so a small molecule at a reactor's pressure can be far slower, and a surface far faster. The rates aren't checked against measurements, and an error of 10 kJ/mol changes one 8-fold at 300 °C. The methods share their entropies, whose error can be tenfold too, and isn't in the spread.", "200 °C": {"log10_of_the_rate_per_s": {"ωB97M-V": -11.5, "PBE0-D3(BJ)": -10.5, "r²SCAN-D4": -10.5, "ωB97M(2)": -13.6, "CCSD(T)": -13.6}, "spread_across_methods_in_powers_of_ten": 3.2, "in_ωB97M-V": {"set_by": "the products' parting", "ΔH_kJ_per_mol": 287, "log10_of_the_prefactor_of_exp(−ΔH/RT)_per_s": 20.2}}, "300 °C": {"log10_of_the_rate_per_s": {"ωB97M-V": -6.0, "PBE0-D3(BJ)": -5.2, "r²SCAN-D4": -5.2, "ωB97M(2)": -7.8, "CCSD(T)": -7.7}, "spread_across_methods_in_powers_of_ten": 2.6, "in_ωB97M-V": {"set_by": "the products' parting", "ΔH_kJ_per_mol": 286, "log10_of_the_prefactor_of_exp(−ΔH/RT)_per_s": 20.0}}, "400 °C": {"log10_of_the_rate_per_s": {"ωB97M-V": -2.2, "PBE0-D3(BJ)": -1.5, "r²SCAN-D4": -1.5, "ωB97M(2)": -3.7, "CCSD(T)": -3.6}, "spread_across_methods_in_powers_of_ten": 2.2, "in_ωB97M-V": {"set_by": "the products' parting", "ΔH_kJ_per_mol": 285, "log10_of_the_prefactor_of_exp(−ΔH/RT)_per_s": 19.9}}}, "species": [{"species": "TaCl(NMe2)4", "name": "chlorotetrakis(dimethylamido)tantalum", "formula": "C8H24ClN4Ta", "spin": "singlet", "starts_relaxed": {"by the learned potential": 32, "by DFT, until clearly higher": 3}, "in_PBE0-D3(BJ)": {"bonds_to_the_centre": [{"ligand": "Cl", "count": 1, "distances_Å": {"Ta–Cl": 2.459}, "bond_order": 0.61, "relaxed_force_constant_N_per_m": 131, "ligand's_intrinsic_charge_e": -0.54}, {"ligand": "NMe2", "count": 1, "distances_Å": {"Ta–N": 2.019}, "bond_order": 0.92, "relaxed_force_constant_N_per_m": 293, "ligand's_intrinsic_charge_e": -0.29}, {"ligand": "NMe2", "count": 1, "distances_Å": {"Ta–N": 1.959}, "bond_order": 1.07, "relaxed_force_constant_N_per_m": 356, "ligand's_intrinsic_charge_e": -0.19}, {"ligand": "NMe2", "count": 1, "distances_Å": {"Ta–N": 1.974}, "bond_order": 1.04, "relaxed_force_constant_N_per_m": 327, "ligand's_intrinsic_charge_e": -0.22}, {"ligand": "NMe2", "count": 1, "distances_Å": {"Ta–N": 1.986}, "bond_order": 1.0, "relaxed_force_constant_N_per_m": 315, "ligand's_intrinsic_charge_e": -0.26}], "angles_degrees": {"Cl–Ta–N": [89, 90, 178], "N–Ta–N": [89, 91, 93, 118, 120, 123]}, "centre's_charge_e": {"intrinsic": 1.5, "Bader": 2.67}, "dipole_moment_D": 3.71, "highest_filled_level_eV": -5.91, "orbital_gap_eV": 5.12, "zero_point_energy_kJ_per_mol": 863.6, "entropy_at_298_K_J_per_mol_K": 648, "strongest_harmonic_infrared_bands_[cm⁻¹,km/mol]": [[560, 111], [994, 540], [1291, 103], [2984, 310], [2990, 393]], "atoms_Å": "Ta 0.000 0.000 0.000; Cl 0.267 2.200 1.066; C 0.856 -2.554 -1.346; N -0.285 -1.778 -0.913; C -1.492 -2.544 -1.091; H 1.778 -1.981 -1.252; H 0.963 -3.469 -0.748; H 0.750 -2.865 -2.395; H -2.361 -1.977 -0.766; H -1.461 -3.481 -0.515; H -1.631 -2.830 -2.143; C -2.689 0.701 -1.185; N -1.938 0.280 -0.034; C -2.700 0.268 1.189; H -2.070 0.672 -2.085; H -3.053 1.729 -1.062; H -3.560 0.054 -1.358; H -3.045 1.279 1.442; H -2.089 -0.082 2.024; H -3.576 -0.388 1.108; C 2.423 1.303 -1.241; N 1.191 0.582 -1.463; C 0.899 0.435 -2.868; H 2.677 1.338 -0.183; H 2.343 2.341 -1.588; H 3.250 0.823 -1.780; H 1.737 -0.040 -3.395; H 0.721 1.408 -3.343; H 0.015 -0.186 -3.016; C 1.886 -0.254 2.419; N 0.845 -0.828 1.596; C 0.410 -2.097 2.137; H 2.247 0.684 2.006; H 1.518 -0.043 3.431; H 2.730 -0.951 2.507; H 1.247 -2.805 2.206; H -0.364 -2.547 1.518; H 0.007 -1.972 3.151"}}, {"species": "TaCl(NMe2)3", "name": "chlorotris(dimethylamido)tantalum", "formula": "C6H18ClN3Ta", "spin": "doublet", "⟨S²⟩_in_ωB97M-V": 0.753, "starts_relaxed": {"by the learned potential": 32, "by DFT, until clearly higher": 2}, "in_PBE0-D3(BJ)": {"bonds_to_the_centre": [{"ligand": "Cl", "count": 1, "distances_Å": {"Ta–Cl": 2.338}, "bond_order": 0.84, "relaxed_force_constant_N_per_m": 218, "ligand's_intrinsic_charge_e": -0.44}, {"ligand": "NMe2", "count": 1, "distances_Å": {"Ta–N": 1.979}, "bond_order": 0.98, "relaxed_force_constant_N_per_m": 341, "ligand's_intrinsic_charge_e": -0.29}, {"ligand": "NMe2", "count": 2, "distances_Å": {"Ta–N": 1.965}, "bond_order": 1.02, "relaxed_force_constant_N_per_m": 359, "ligand's_intrinsic_charge_e": -0.26}], "angles_degrees": {"Cl–Ta–N": [107, 121], "N–Ta–N": [99, 105, 120]}, "centre's_charge_e": {"intrinsic": 1.23, "Bader": 2.26}, "centre's_intrinsic_spin_population": 0.99, "dipole_moment_D": 3.08, "highest_filled_level_eV": -4.2, "orbital_gap_eV": 3.67, "zero_point_energy_kJ_per_mol": 645.2, "entropy_at_298_K_J_per_mol_K": 571, "strongest_harmonic_infrared_bands_[cm⁻¹,km/mol]": [[975, 140], [985, 160], [2974, 225], [2983, 260], [2991, 103]], "atoms_Å": "Ta 0.000 0.000 0.000; Cl 1.288 1.763 -0.838; C -2.613 -1.482 -0.361; N -1.639 -0.588 -0.942; C -1.888 -0.349 -2.343; H -2.410 -1.637 0.701; H -3.630 -1.075 -0.450; H -2.610 -2.465 -0.852; H -1.137 0.329 -2.756; H -2.873 0.112 -2.500; H -1.867 -1.280 -2.928; C 1.531 -2.060 -1.296; N 1.154 -1.590 0.020; C 1.636 -2.435 1.077; H 1.125 -1.404 -2.077; H 1.153 -3.072 -1.491; H 2.620 -2.066 -1.424; H 1.276 -3.467 0.963; H 1.296 -2.067 2.046; H 2.734 -2.470 1.094; C -2.045 1.396 1.720; N -0.820 0.626 1.670; C -0.195 0.533 2.968; H -2.512 1.438 0.736; H -1.859 2.424 2.056; H -2.763 0.944 2.418; H -0.842 0.011 3.686; H 0.023 1.528 3.379; H 0.749 -0.013 2.905"}}, {"species": "NMe2", "name": "dimethylaminyl radical", "formula": "C2H6N", "smiles": "C[N]C", "spin": "doublet", "⟨S²⟩_in_ωB97M-V": 0.754}], "run_times": ["search over shapes, conformers and spins, with the learned potential OrbMol-v2, 3 runs (9 to 38 atoms): 11 to 265 s each on 4 vCPUs (AMD EPYC, Intel Xeon).", "PBE0-D3(BJ) relaxations and vibrations, in the DFT code, 2 runs (29 to 38 atoms): 1,406 to 1,506 s each on 16 vCPUs (AMD EPYC).", "single points in four functionals, with PBE0's charges and bond orders, in the DFT code, 2 runs (29 to 38 atoms): 318 to 418 s each on 16 vCPUs (AMD EPYC).", "PBE0-D3(BJ) relaxations and vibrations, in the DFT code (9 atoms): 16 s on 4 vCPUs (AMD EPYC).", "single points in four functionals, with PBE0's charges and bond orders, in the DFT code (9 atoms): 31 s on 4 vCPUs (AMD EPYC).", "PBE0 single points without and with spin–orbit coupling, in the DFT code (38 atoms): 45 s on 16 vCPUs (AMD EPYC).", "CCSD(T) in a triple-zeta basis, and MP2 in a quadruple-zeta one, in the DFT code, 2 runs (29 to 38 atoms): 126 to 215 s each on one H200.", "PBE0 single points without and with spin–orbit coupling, in the DFT code (29 atoms): 207 s on 8 vCPUs (AMD EPYC).", "PBE0 single points without and with spin–orbit coupling, in the DFT code (9 atoms): 23 s on 4 vCPUs (AMD EPYC).", "CCSD(T) in a triple-zeta basis, and MP2 in a quadruple-zeta one, in the DFT code (9 atoms): 28 s on 8 vCPUs (AMD EPYC).", "PBE0-D3(BJ) single points of the two unrelaxed fragments, in the DFT code (29 atoms): 46 s on 16 vCPUs (AMD EPYC)."]}